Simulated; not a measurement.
{"formula": "CeAuAsO", "space_group": "P4/nmm", "property": "relaxed structure and formation energy", "method": {"name": "r²SCAN", "program": "dft", "known_error": "On compounds other than oxides and halides in our tests, it missed measured formation enthalpies by 0.06 eV per atom and volumes by 1.6% on average. Its competing phases and elements may have used any of our builds. Put on one zero, their energies agreed within 0.13 meV per atom in nine of ten, but about one magnetic run in fifty ended in another state."}, "notes": ["A learned potential took the relaxation's first steps, and DFT finished it. No distortion of lower symmetry was looked for, except any that an order of spins or orbitals brings, so the crystal may be unstable against one.", "The values with spin–orbit coupling rest on a further run, with no atom moved and the spins started along c. All the others leave it out.", "The hull is built from a list of measured and predicted phases of these elements, in the same method. Most of those were relaxed by a learned potential and then loosely by DFT, which in a few left the potential's cell as it was.", "In our tests the cohesive energies of 22 transition metals missed by 0.4 eV per atom on average, and a compound carries its elements' errors in proportion.", "The states at the Fermi level are averaged over about 0.1 eV.", "The formation energy is relative to fcc Ce, fcc Au, black As (not its usual form) and O₂ molecules.", "Our list of phases has no other structure of this formula, so none was compared.", "r²SCAN leaves the 4f electron of trivalent Ce at the Fermi level, which can make an insulator a metal. A partly filled 4f shell has several states in r²SCAN, and a calculation can end in one that is up to 0.1 eV per atom above the lowest.", "The moment on Ce is the spin alone, without the orbital moment, which opposes the spin and is usually larger."], "caution": "Some of these results are doubtful; see the notes after them.", "structure": {"origin_choice": 2, "cell": {"a": 4.045, "c": 8.694}, "sites": [["Ce", "2c", 0.25, 0.25, 0.3599], ["Au", "2a", 0.75, 0.25, 0], ["As", "2c", 0.25, 0.25, 0.7971], ["O", "2b", 0.75, 0.25, 0.5]], "relaxed_in": "r²SCAN", "before_relaxation": {"source": "a calculated one, made by putting other elements into a structure from the Materials Project or the Crystallography Open Database and relaxing it with the learned potential PET-OMat", "space_group": "P4/nmm", "origin_choice": 2, "cell": {"a": 4.067, "c": 8.695}, "sites": [["Ce", "2c", 0.25, 0.25, 0.3592], ["Au", "2a", 0.75, 0.25, 0], ["As", "2c", 0.25, 0.25, 0.7949], ["O", "2b", 0.75, 0.25, 0.5]]}}, "values": {"formation_energy_eV_per_atom": -1.841, "energy_above_hull_meV_per_atom": 42, "cohesive_energy_eV_per_atom": 5.12, "band_gap_eV": 0.0, "states_at_fermi_level_per_eV_per_atom": 0.42, "unenhanced_sommerfeld_coefficient_mJ_per_K2_per_mol_of_atoms": 1.0, "density_g_per_cm3": 9.99, "volume_Å3_per_atom": 17.78, "magnetic_order": "antiferromagnetic", "kind_of_order_is_decided_in_this_method": false, "net_moment_μB_per_formula_unit": 0.0, "formation_energy_with_spin_orbit_eV_per_atom": -1.847, "band_gap_with_spin_orbit_eV": 0.0, "states_at_fermi_level_with_spin_orbit_per_eV_per_atom": 0.54, "dimensions_of_bonding": 3, "is_polar": false, "nearest_neighbours_Å": {"Ce–O": 2.36, "Au–As": 2.68}, "neighbours": {"Ce": "4 O at 2.36 Å and 4 As at 3.17 Å [1 more As at 3.80 Å]", "Au": "4 As at 2.68 Å and 4 Au at 2.86 Å [AuAs₄ tetrahedron, angles 98 to 116°]", "As": "4 Au at 2.68 Å and 4 Ce at 3.17 Å", "O": "4 Ce at 2.36 Å"}, "shortest_distances_of_other_pairs_Å": {"Ce–Au": 3.73, "Ce–Ce": 3.76}, "lowest_mixture_of_other_formulas": [{"formula": "Ce10Au3As8O10", "space_group": "I4/m", "share_of_atoms": 0.775, "formation_energy_eV_per_atom": -2.425, "structure_is_by_analogy": true}, {"formula": "Au", "share_of_atoms": 0.142}, {"formula": "Au2As3", "space_group": "C2/m", "share_of_atoms": 0.083, "formation_energy_eV_per_atom": -0.048, "structure_is_by_analogy": true}], "energy_above_that_mixture_meV_per_atom": 42}, "notes_on_the_results": {"notes": ["Through its 4 As and 4 O, Ce shares faces with 4 Ce, edges with 4 Ce and 4 Au, and corners with 4 Ce and 8 Au. Through its 4 As, Au shares edges with 4 Ce and 4 Au, and corners with 8 Ce and 4 Au (Au–As–Au 98°).", "The magnetic order is undecided, since the lowest states are too close to rank with confidence. Only some starts reach its moments, and DFT often gives such a metal moments that the real one lacks, so this one's may not be real."]}, "run_times": {"relaxation_and_ground_state": ["r²SCAN single point, 10 runs (8 atoms): from 6 s (384 k-points, light settings) to 23 s (294 k-points, spin-polarised, light settings) on 4 vCPUs, summing to 2.5 min.", "r²SCAN single point, 7 runs (16 atoms, spin-polarised): from 8 s (196 k-points, light settings) to 37 s (288 k-points) on 16 vCPUs, summing to 2.3 min.", "r²SCAN relaxation, 4 runs (spin-polarised): from 8 s (8 atoms, 294 k-points, 6 steps) to 39 s (16 atoms, 160 k-points, 5 steps) on 16 vCPUs, summing to 95 s.", "r²SCAN single point with band energies (16 atoms, 288 k-points, bands at 103 k-points, spin-polarised): 37 s on 16 vCPUs (AMD EPYC).", "r²SCAN single point with density of states (16 atoms, 98 k-points, 784-point k-mesh for the density of states, spin-polarised): 62 s on 16 vCPUs (Intel Xeon).", "r²SCAN+SOC single point with density of states (16 atoms, 98 k-points, 784-point k-mesh for the density of states): 59 s on 16 vCPUs (AMD EPYC).", "Together these used 1.9 vCPU-hours."]}}